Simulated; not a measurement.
{"material": "amorphous Ge₁₃Se₈₇", "family": "infrared chalcogenide glasses", "design": {"base": "Se", "second": "Ge", "second_percent": 13, "third": null, "third_percent": 0, "fourth": null, "fourth_percent": 0}, "nominal_atomic_percent": {"Ge": 13.0, "Se": 87.0}, "method": "One cell of this glass, which learned potentials quenched from the melt and DFT then relaxed. One cell's values scatter about the glass's. The melts were cooled under a load, which was chosen to bring six trial glasses near their measured densities. So fast a quench leaves more disorder than a real glass has, and the composition may really crystallise or unmix. VASP then calculated the cells in r²SCAN+rVV10 at one k-point, without spin. A cell counts as relaxed if no force is over 0.15 eV/Å. A learned potential proposes how the ions follow a strain or a field, and directions in which it slides are pinned. That can leave one cell's modulus a fifth too high. The moduli are Voigt's averages, an upper bound. Neighbours are counted within 0.4 Å of the sum of their covalent radii but not across four-membered rings, and their means are over the atoms. The mean bond length averages each kind of bond's median. The formation energy is from the elements' crystals and molecules, whose runs had their own cutoff and k-meshes, with no correction. The electrons' responses are plain r²SCAN's. The spectrum is of independent electrons on a finer mesh, with the empty bands raised by HSE06's shift. Tauc's line is fitted where α is 100,000 to 400,000 per cm. The index is at 1550 nm, from that spectrum alone. The index leaves out the defects' absorption, below the Tauc gap or under 0.25 eV in r²SCAN. A nearly gapless cell's index can be a fifth from the others'.", "check_against_measurements": {"summary": "Against measurements on chalcogenide films and glasses, this method's mean error, and its root-mean-square error in a change, were: density 3% low and 4% (32 cases, and 1 with no value); Young's modulus 14% low and 20% (32 cases); index 7% high and 11% (18 cases); dielectric constant κ 4% high and 24% (8 cases, and 2 with no value); Tauc gap 22% low and 29% (27 cases). Over amorphous materials of all sorts, they were 1% high and 2% for 50 bond lengths, and 1% high and 13% for 53 coordination numbers. Between like materials the Tauc gap did no better than predicting no change. There were too few cases to judge dielectric constant κ. No formation energy or thermal conductivity was compared.", "properties": {"density": {"bar": "met", "least_change_taken_as_resolved": "10%"}, "Young's modulus": {"bar": "missed, with an error in a change of 20%, against a bar of 13% and 44% for predicting no change", "least_change_taken_as_resolved": "22%"}, "refractive index": {"bar": "missed, with an error in a change of 11%, against a bar of 3.5% and 22% for predicting no change", "least_change_taken_as_resolved": "13%"}, "mean bond length": {"bar": "missed, with an error in a change of 2.7% among films, against a bar of 2% and 22% for predicting no change", "least_change_taken_as_resolved": "4%"}, "mean coordination number": {"bar": "missed, with an error in a change of 13% (15% among films), against a bar of 10% and 69% for predicting no change", "least_change_taken_as_resolved": "17%"}}, "failed": {"Tauc gap, between like materials": "an error in a change of 29%, against a bar of 9% and 24% for predicting no change"}}, "atoms_in_the_cell": {"Ge": 13, "Se": 87}, "density_g_per_cm3": 4.183, "youngs_modulus_gpa": 9.081, "mean_coordination": 2.26, "mean_bond_length_angstrom": 2.369, "formation_energy_ev_per_atom": -0.027, "static_dielectric_constant": 7.778, "refractive_index": 2.516, "tauc_gap_ev": 1.599, "bulk_modulus_gpa": 9.806, "shear_modulus_gpa": 3.374, "electronic_dielectric_constant": 6.344, "hse06_gap_between_levels_at_gamma_ev": 1.952, "failures": [], "structure_from_the_learned_potential": {"cubic_cell_side_angstrom": 14.541, "positions_angstrom": {"Ge": [[5.397, 1.722, 7.987], [3.494, 0.923, 13.633], [9.189, 9.235, 10.886], [9.335, 10.073, 5.456], [13.38, 0.931, 7.422], [0.117, 13.828, 9.628], [14.019, 7.322, 1.199], [5.184, 6.761, 3.454], [9.979, 13.259, 0.113], [5.821, 4.298, 5.795], [5.959, 8.403, 11.728], [7.443, 10.035, 7.829], [3.038, 4.409, 7.834]], "Se": [[0.649, 6.019, 2.809], [2.227, 1.683, 11.729], [7.709, 4.419, 1.468], [9.022, 9.809, 13.19], [11.381, 6.042, 5.755], [8.841, 3.783, 10.59], [1.99, 5.638, 6.036], [8.912, 0.247, 9.525], [14.339, 13.305, 7.338], [11.634, 11.578, 14.171], [13.458, 12.781, 0.528], [3.115, 2.084, 7.275], [3.674, 8.441, 14.167], [11.542, 6.764, 7.95], [11.073, 0.818, 0.554], [11.98, 7.75, 2.355], [1.561, 9.027, 13.188], [10.952, 2.997, 9.967], [2.247, 11.13, 5.08], [8.597, 0.428, 2.892], [5.256, 9.113, 8.214], [0.544, 9.414, 0.71], [9.751, 4.322, 6.077], [5.62, 2.851, 10.05], [13.592, 0.986, 3.069], [10.385, 13.629, 8.095], [12.925, 9.63, 5.523], [0.943, 7.351, 7.37], [13.357, 4.587, 3.134], [2.561, 1.874, 1.069], [8.808, 8.311, 6.964], [11.4, 8.33, 10.824], [6.45, 1.324, 2.521], [13.61, 2.838, 1.6], [5.245, 5.263, 7.908], [11.312, 11.25, 6.007], [5.265, 14.373, 3.915], [0.838, 1.402, 4.47], [9.988, 4.621, 2.325], [4.577, 6.772, 12.812], [8.472, 13.475, 12.851], [9.931, 0.395, 11.625], [3.462, 7.986, 4.576], [0.518, 12.095, 3.84], [8.107, 5.158, 13.872], [3.662, 10.147, 3.474], [7.775, 7.342, 10.645], [12.4, 4.631, 10.806], [6.135, 8.083, 1.742], [3.679, 13.411, 2.495], [2.435, 13.537, 10.12], [3.382, 13.071, 13.535], [13.849, 1.511, 9.693], [4.789, 9.956, 10.328], [6.991, 2.317, 6.308], [4.344, 4.769, 2.446], [5.857, 13.938, 8.19], [13.08, 0.259, 13.973], [8.741, 12.768, 2.096], [11.122, 0.824, 6.705], [6.676, 9.926, 13.464], [13.567, 6.305, 13.615], [11.202, 5.992, 13.872], [10.17, 3.136, 4.082], [13.633, 10.267, 3.372], [0.786, 3.229, 12.851], [14.397, 2.683, 6.189], [9.167, 9.404, 3.202], [2.252, 7.249, 9.321], [5.944, 0.838, 11.335], [2.302, 3.945, 14.466], [8.483, 11.131, 9.671], [4.083, 13.109, 6.856], [3.878, 3.638, 4.472], [7.058, 5.95, 4.705], [13.336, 12.694, 11.217], [12.672, 9.627, 9.322], [6.77, 9.768, 3.247], [10.714, 8.027, 0.364], [4.935, 12.548, 0.656], [5.72, 1.723, 13.464], [2.899, 11.91, 8.515], [14.25, 10.599, 10.732], [2.008, 4.969, 9.896], [7.569, 11.571, 6.004], [8.837, 3.076, 12.816], [13.374, 5.548, 8.874]]}}, "structure_relaxed_by_dft": {"cubic_cell_side_angstrom": 14.584, "positions_angstrom": {"Ge": [[5.448, 1.624, 8.05], [3.307, 0.878, 13.764], [9.135, 9.382, 11.12], [9.339, 9.988, 5.566], [13.413, 1.02, 7.47], [0.107, 13.882, 9.621], [14.043, 7.302, 1.116], [5.39, 6.635, 3.417], [10.1, 13.384, 0.048], [5.991, 4.192, 5.8], [5.88, 8.614, 11.931], [7.446, 10.075, 7.991], [3.15, 4.325, 7.787]], "Se": [[0.786, 6.116, 2.721], [2.108, 1.598, 11.807], [7.842, 4.405, 1.385], [8.911, 9.961, 13.424], [11.486, 6.208, 5.687], [8.854, 4.099, 10.448], [2.19, 5.54, 5.916], [8.907, 0.336, 9.531], [14.406, 13.448, 7.304], [11.72, 11.661, 14.21], [13.575, 12.865, 0.476], [3.212, 1.993, 7.226], [3.529, 8.641, 14.317], [11.597, 6.799, 7.915], [11.209, 0.9, 0.453], [12.033, 7.68, 2.339], [1.485, 9.086, 13.139], [10.916, 3.127, 9.974], [2.515, 11.008, 4.947], [8.745, 0.365, 2.999], [5.27, 9.136, 8.386], [0.253, 9.48, 0.482], [10.02, 4.338, 5.954], [5.609, 2.654, 10.165], [13.757, 1.023, 3.016], [10.385, 13.717, 8.142], [13.014, 9.656, 5.573], [0.928, 7.181, 7.167], [13.589, 4.653, 3.188], [2.563, 2.112, 1.078], [8.76, 8.291, 7.152], [11.298, 8.373, 10.935], [6.668, 1.336, 2.586], [13.725, 2.947, 1.589], [5.361, 5.17, 7.897], [11.321, 11.192, 6.099], [5.374, 14.506, 4.033], [0.859, 1.46, 4.525], [10.188, 4.407, 2.118], [4.537, 6.967, 13.037], [8.539, 13.596, 12.87], [9.823, 0.629, 11.661], [3.645, 7.833, 4.546], [0.753, 12.008, 3.813], [8.075, 5.403, 13.905], [3.782, 9.906, 3.268], [7.684, 7.498, 10.894], [12.463, 4.7, 10.77], [6.262, 8.046, 1.71], [3.504, 14.024, 2.795], [2.409, 13.432, 10.117], [2.811, 13.119, 14.001], [13.89, 1.534, 9.761], [4.647, 10.049, 10.435], [7.135, 2.221, 6.443], [4.524, 4.662, 2.404], [5.87, 13.863, 8.252], [13.201, 0.269, 13.915], [8.875, 12.82, 2.014], [11.152, 0.853, 6.751], [6.574, 10.25, 13.57], [13.548, 6.111, 13.682], [11.132, 5.94, 13.925], [10.437, 3.084, 4.007], [13.768, 10.27, 3.452], [0.772, 3.308, 12.834], [14.393, 2.769, 6.189], [9.25, 9.278, 3.325], [2.215, 7.233, 9.121], [5.723, 0.547, 11.368], [2.354, 4.084, 14.328], [8.433, 11.241, 9.829], [4.146, 13.086, 6.842], [4.035, 3.564, 4.456], [7.26, 5.816, 4.683], [13.367, 12.743, 11.219], [12.515, 9.673, 9.398], [6.857, 9.742, 3.217], [10.745, 7.989, 0.39], [4.366, 12.586, 1.06], [5.611, 1.354, 13.544], [2.808, 11.904, 8.416], [14.184, 10.602, 10.724], [2.047, 4.971, 9.797], [7.604, 11.542, 6.101], [8.471, 3.351, 12.638], [13.444, 5.558, 8.822]]}}, "run_times": ["melt and quench on a learned NEP in LAMMPS, and an anneal on PET-MAD-S 1.6, 6 runs (100 atoms): 1,017 to 1,176 s each on 4 vCPUs (AMD EPYC).", "r²SCAN+rVV10 relaxation in VASP, 6 runs (100 atoms): 419 to 1,394 s each on 16 vCPUs (AMD EPYC, Intel Xeon).", "r²SCAN response to a field in VASP, 4 runs (100 atoms): 1,556 to 2,713 s each on 16 vCPUs (AMD EPYC, Intel Xeon).", "r²SCAN+rVV10 force constants in VASP, 4 runs (100 atoms): 527 to 713 s each on 16 vCPUs (AMD EPYC).", "r²SCAN+rVV10 elastic constants in VASP, 6 runs (100 atoms): 712 to 1,462 s each on 16 vCPUs (AMD EPYC, Intel Xeon).", "HSE06 levels in VASP, 4 runs (100 atoms): 146 to 240 s each on 16 vCPUs (AMD EPYC, Intel Xeon).", "r²SCAN optical spectrum in VASP, 4 runs (100 atoms): 519 to 1,021 s each on 16 vCPUs (AMD EPYC)."]}